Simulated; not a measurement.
{"formula": "Gd4Ru6O19", "space_group": "I23", "property": "magnetic moments under pressure", "method": {"name": "r²SCAN, from cells of slightly less and more volume with the shape and atoms relaxed, at 0 K", "program": "dft", "known_error": "In our tests of r²SCAN on three strongly magnetic metals, the net moment's fall with pressure was within 12% of the measured one in two of them, but three times too small in YFe₂, and in 29 crystals whose d ln m/d ln V was 1 or more, another meta-GGA found no magnetic order in half, and typically differed by a factor of two in the rest."}, "notes": ["The remaining notes are on the crystal's structure and ground state.", "Without a U, r²SCAN can turn an insulating oxide or halide with moments into a metal.", "r²SCAN can give a metal moments that are too large, or that the real one lacks, and can choose the wrong order."], "caution": "The crystal's structure or ground state is in some doubt; see the notes after the results.", "structure": {"cell": {"a": 8.782}, "sites": [["Gd", "8c", 0.1578, 0.1578, 0.1578], ["Ru", "12e", 0.3627, 0.5, 0], ["O", "2a", 0, 0, 0], ["O", "12d", 0.3202, 0, 0], ["O", "24f", -0.0398, 0.3367, 0.2823]], "relaxed_in": "r²SCAN", "starting_structure": "a guess, made by putting other elements into another crystal's structure, and relaxing or resizing it with learned potentials"}, "values": {"log_moment_slope_with_log_volume": 0.04, "hydrostatic_bulk_modulus_GPa": 133}, "ground_state": {"method": "r²SCAN", "program": "dft", "energy_above_hull_meV_per_atom": 80, "magnetic_order": "ferromagnetic", "kind_of_order_is_decided_in_this_method": false}, "notes_on_the_results": {"notes": ["With 2% less and more volume (steps of 0.02 in ln V), and the shape and atoms relaxed, in the same magnetic order, the pressure changes by +2.90 and −2.44 GPa, which is a bulk modulus of 133 GPa.", "The integral of the spin density's size, which is 1.25 μB per atom, changes by −0.07% when squeezed and by +0.08% when stretched, so d ln m/d ln V is 0.04. The net moment doesn't change.", "The remaining notes are on the crystal's structure and ground state.", "The crystal's relaxation moved far from the starting structure.", "The magnetic order is undecided, since the lowest states are too close to rank with confidence.", "The ground state leaves out spin–orbit coupling, which is strong on Ru, and can change or remove the moments, and with them the order and any gap."]}, "run_times": {"this_property": ["r²SCAN relaxation in a fixed cell, 7 runs (29 atoms, 256 k-points, spin-polarised): from 2.6 min (2 steps) to 8.0 min (6 steps) on 16 vCPUs (AMD EPYC), summing to 45 min."]}}